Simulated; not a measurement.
{"formula": "Cs2PtF6", "space_group": "P-3m1", "property": "refractive index and optical absorption", "method": {"name": "r²SCAN by independent particles, moved to HSE06's gap, without excitons, local fields, phonons or spin–orbit coupling", "program": "dft", "known_error": "In our tests on 54 crystals with direct gaps over 1.2 eV, it missed the refractive index measured below the gap by 3% on average, while Abbe numbers were about a quarter too high, and absorption near the edge was often only half the measured."}, "notes": ["If p, d or f levels of Pt form a band edge, spin–orbit coupling mixes them, which can brighten a weak or forbidden transition, though not one that parity forbids.", "If this gap lies between the filled and the empty d levels of Pt, excitations within that shell can absorb light far below it.", "The onsets share the error of HSE06's gap. We have no test on such crystals, and in our tests on nine compounds of Pd, Pt or Ir without moments, none an oxide, fluoride or chloride, HSE06 missed the measured gap by 0.3 eV on average, either way.", "The remaining notes are on the crystal's structure and ground state.", "In our tests on compounds of Rh, Ir, Pd, Pt or Au with oxygen or a halogen, the gap in r²SCAN was typically 30 to 50% narrower than HSE06's, which may itself be too wide.", "With spin–orbit coupling a gap in r²SCAN is usually too narrow, so it needn't be nearer the real one than the gap without."], "caution": "Some of these results are doubtful; see the notes after them.", "values": {"refractive_index_at_long_wavelengths": 1.6, "electronic_permittivity": 2.57, "refractive_index_at_589_nm": 1.62, "refractive_index_at_589_nm_by_polarisation": {"across c": 1.63, "along c": 1.6}, "birefringence_at_long_wavelengths": 0.022, "birefringence_at_589_nm": 0.023, "abbe_number": 57, "onset_of_direct_absorption_at_1_per_μm_eV": 5.12, "onset_above_band_gap_eV": 0.16, "onset_of_direct_absorption_at_10_per_μm_eV": 7.33, "direct_absorption_at_589_nm_per_μm": 0, "efficiency_of_an_ideal_solar_cell_0.5_μm_thick_by_direct_absorption_percent": 0.0}, "measured": ["The measured refractive index is 1.542, for light polarised along c, on a powder (Swanson et al., NBS Circular 539, 1956).", "The measured refractive index is 1.568, for light polarised in the basal plane, on a powder (Swanson et al., NBS Circular 539, 1956).", "An index that is measured with visible or near-infrared light lies above its long-wavelength limit, and the more so the nearer the light is to the gap.", "Measured: refractive index 1.542 (single crystal, least principal value)."], "structure": {"cell": {"a": 6.231, "c": 5.009}, "sites": [["Cs", "2d", "1/3", "2/3", 0.2944], ["Pt", "1a", 0, 0, 0], ["F", "6i", 0.1512, 0.8488, 0.7865]], "relaxed_in": "r²SCAN", "starting_structure": "a calculated one from the Materials Project"}, "ground_state": {"method": "r²SCAN", "program": "dft", "energy_above_hull_meV_per_atom": 0, "magnetic_order": "none"}, "notes_on_the_results": {"notes": ["Every transition is moved up by 1.68 eV, which makes the least direct gap 4.97 eV, as in HSE06. That is also its band gap, to within 0.02 eV.", "The transition across r²SCAN's least direct gap, at M, is forbidden or nearly so: its Kane energy 2|p|²/m is under 0.01 eV. No transition at that point up to 3.0 eV higher has a mean Kane energy of 1 eV.", "The polarisations' onsets lie close together: their spread, from where one reaches 1 per μm to where all do, is 0.06 eV.", "Up to 12 eV, the mean ε₂, smoothed, has peaks of 3.5 at 7.7 eV and 11 at 8.8 eV.", "Spin–orbit coupling, which is left out, narrows the least direct gap by 0.24 eV, and may move the onsets by as much."]}, "run_times": {"this_property": ["HSE06 single point with band energies (9 atoms, 36 k-points, bands at 2 k-points): 11 s on 16 vCPUs (Intel Xeon).", "r²SCAN single point with independent-particle optics, 2 runs (9 atoms, 150 k-points): 8 s (1 k-point for the optics, 22 empty bands) and 3.6 min (39 empty bands) on 4 vCPUs (AMD EPYC).", "Together these used 18 vCPU-minutes."]}}